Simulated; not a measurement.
{"formula": "Sr2AlSnS5", "space_group": "Cmc2_1", "property": "orbital make-up of the electronic states", "method": {"name": "r²SCAN, with Löwdin's projections of the states", "program": "our DFT code", "known_error": "In our tests on 61 crystals, our DFT code and VASP agreed within 0.05 eV on a centre and 1 point on a share nine times in ten, but another choice of orbitals often changes a share by 10 to 60% of itself, and typically moves a centre by 0.1 eV, or by 0.3 for an early metal's d and 0.7 for a metal's p."}, "notes": ["Our DFT code projects the states on free atoms' orbitals, made orthogonal by Löwdin's method, and our own script averages over energy, so counts and shares are approximate.", "A shell's centre is the mean energy of the middle 80% of its filled states, over all its element's atoms, and its marks are the means around their 10% and 90% points. Its count includes its share of the bonds, so a formally empty shell has one too.", "Energies are from the Fermi level, and states are counted down to −17 eV. A shell may have gaps between its marks, so its centre is a mean and needn't be a level. Weight in a distant band can pull a mark far out, and the centre too.", "Densities of states are of both spins, and are converged to about 5%, except beside narrow peaks and in dips. Those at the Fermi level are averaged over about 0.1 eV, so beside a steep edge they take in its tail.", "The rest of the states lies in shells that aren't named, such as most elements' outer s, or in no orbital, as between the atoms. Most metals' empty p shells aren't projected on, so their neighbours' counts and shares take in part of that weight.", "The empty d shell of Sr is projected on for the shares, and not for the counts.", "The d shell of Sr is wide enough to take in part of the neighbours' states, so its weight at the Fermi level can be too high.", "These states are calculated without spin–orbit coupling, which would split Sn 5p."], "values": {"filled_shells": {"Al 3p": {"electrons_per_atom": 1.6, "centre_eV": null, "lower_mark_eV": null, "upper_mark_eV": -3.3}, "Sn 5s": {"electrons_per_atom": 1.6, "centre_eV": -6.48, "lower_mark_eV": -11.8, "upper_mark_eV": -0.2}, "Sn 5p": {"electrons_per_atom": 1.8, "centre_eV": null, "lower_mark_eV": null, "upper_mark_eV": -2.8}, "S 3p": {"electrons_per_atom": 5.0, "centre_eV": -3.17, "lower_mark_eV": -5.4, "upper_mark_eV": -2.0}}, "states_at_the_fermi_level_per_eV_per_atom": 0.3, "mean_states_per_eV_per_atom_in_ranges_from_the_fermi_level": {"−1.5 to 0 eV": 0.075, "−0.3 to 0 eV": 0.26, "0 to 0.3 eV": 0.31, "0 to 1.5 eV": 0.074}, "shares_at_the_fermi_level_percent": {"S 3p": 51, "Sn 5s": 32, "Sr 4d": 6, "Sn 5p": 4, "Al 3p": 1, "the rest": 6}, "states_at_the_fermi_level_per_eV_per_atom_of_its_element": {"Sr 4d": 0.077, "Al 3p": 0.031, "Sn 5s": 0.87, "Sn 5p": 0.11, "S 3p": 0.28}}, "structure": {"cell": {"a": 3.885, "b": 17.647, "c": 12.522}, "sites": [["Sr", "4a", 0, 0.1105, 0], ["Sr", "4a", 0, 0.1279, 0.3539], ["Al", "4a", 0, 0.4463, 0.2527], ["Sn", "4a", 0, 0.2089, 0.6456], ["S", "4a", 0, 0.0323, 0.6571], ["S", "4a", 0, 0.2846, 0.9997], ["S", "4a", 0, 0.322, 0.3016], ["S", "4a", 0, 0.3502, 0.6737], ["S", "4a", 0, 0.495, 0.9086]], "relaxed_in": "r²SCAN", "starting_structure": "a calculated one from the Alexandria database"}, "ground_state": {"method": "r²SCAN", "program": "our DFT code", "energy_above_hull_meV_per_atom": 68, "magnetic_order": "none"}, "notes_on_the_results": {"notes": ["Part of Al 3p lies far down, among the s bands, which pull its lower mark down to −13.5 eV, and can pull its centre too, which comes out at −7.61 eV, so neither is given as a value.", "Part of Sn 5p lies far down, among the s bands, which pull its lower mark down to −13.3 eV, and can pull its centre too, which comes out at −5.79 eV, so neither is given as a value.", "Within 1.5 eV of the Fermi level the density of states, per eV and atom and averaged over about 0.1 eV, is highest (0.34) at +0.10 eV. It stays above half of that from −0.38 to +0.33 eV. Within 1.5 eV of the Fermi level it is lowest (0.000) at +1.20 eV."]}, "run_times": {"this_property": ["Our DFT code, r²SCAN single point with density of states, 2 runs (18 atoms, 243 k-points, 1,734-point k-mesh for the density of states): 2.5 to 3.0 min each on 16 vCPUs (AMD EPYC).", "Of these, the runs added for the analysis of the shells (methods run: r²SCAN) used 49 vCPU-minutes.", "Of these, the runs added for the analysis of the Fermi level (methods run: r²SCAN) used 39 vCPU-minutes.", "A calculation may also rest on runs that weren't added for it."]}}